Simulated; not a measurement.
{"formula": "CoNi9Al2", "space_group": "P-1", "property": "magnetocrystalline anisotropy and orbital moments", "method": {"name": "r²SCAN with spin–orbit coupling, in the projected form, by second variation, summed by tetrahedra, without the spins' canting", "program": "dft", "known_error": "On 20 ferromagnetic metals in our tests, given their measured structures and orders, it had the measured easy direction for 16 and the anisotropy constant within a factor of two for 10, but another order can reverse its sign. r²SCAN has no unique form for spins that can tilt. On 60 random magnets with small cells, in the DFT code but with smearing, older PAW data and coarser k-meshes, the spin–orbit part in its multicollinear form, which we trust less, differed from the projected form's by a median of 21%, and had the other sign for 6."}, "notes": ["The anisotropy field is 2K/M, the magnetic hardness is √(K/μ₀M²), and the bound on the energy product is for a coercivity as large as that field.", "The anisotropy is for 0 K, and includes the dipolar energy. We haven't tested the orbital moments against measurements.", "An element's sites are numbered as they come in the structure.", "The remaining notes are on the crystal's structure and ground state.", "r²SCAN puts the magnetic metals Cr, Fe and Co too low in energy beside many of their compounds, so one that has been made can seem unstable, most of all where that element is among its competing phases.", "r²SCAN can give a metal moments that are too large, or that the real one lacks, and can choose the wrong order."], "values": {"anisotropy_constant_MJ_per_m3": 0.47, "anisotropy_energy_meV_per_magnetic_atom": 0.055, "easy_axis": "[1 −0.43 −0.07]", "hard_axis": "[0.27 −0.40 1]", "direction_is_clear_of_the_k_point_error": true, "anisotropy_field_T": 2.3, "magnetic_hardness_parameter": 1.48, "bound_on_the_energy_product_kJ_per_m3": 53, "spin_magnetisation_T": 0.52, "orbital_moments_μB": {"spins along [1 −0.43 −0.07]": {"Co": 0.073, "Ni1": 0.017, "Ni2": 0.03, "Ni3": 0.048, "Ni4": 0.02, "Ni5": 0.055}, "spins along [0.49 1 −0.09]": {"Co": 0.074, "Ni1": 0.011, "Ni2": 0.031, "Ni3": 0.048, "Ni4": 0.021, "Ni5": 0.048}}}, "structure": {"cell": {"a": 4.259, "b": 5.624, "c": 6.093, "alpha": 68.43, "beta": 88.61, "gamma": 74.87}, "sites": [["Co", "1a", 0, 0, 0], ["Ni", "1h", 0.5, 0.5, 0.5], ["Ni", "2i", 0.1623, 0.5017, 0.1668], ["Ni", "2i", 0.2597, 0.7378, 0.7569], ["Ni", "2i", 0.3304, 0.0048, 0.3282], ["Ni", "2i", 0.4215, 0.2452, 0.9209], ["Al", "2i", 0.0902, 0.2337, 0.5857]], "relaxed_in": "r²SCAN", "starting_structure": "a calculated one from the Alexandria database"}, "ground_state": {"method": "r²SCAN", "program": "dft", "energy_above_hull_meV_per_atom": 78, "magnetic_order": "ferromagnetic"}, "notes_on_the_results": {"notes": ["Spin–orbit coupling is added to the collinear state by second variation. In r²SCAN the spin moments within atomic spheres are Co 1.77, Ni1 0.29, Ni2 0.52, Ni3 0.63, Ni4 0.35, Ni5 0.72, Al −0.04 μB. The magnetic atoms are taken to be those of Co, Ni2, Ni3 and Ni5.", "The easiest direction is [1 −0.43 −0.07]. Spins along [0.49 1 −0.09] cost 0.055 meV per magnetic atom more, and along [0.27 −0.40 1], the hardest, 0.077. The barrier between the first two is K = 0.47 MJ/m³, to within about 0.02 from the k-points and how they are summed.", "In meV per magnetic atom, the energy along [0.49 1 −0.09] less that along [1 −0.43 −0.07] is made of +0.052 from spin–orbit coupling in second variation with smearing, +0.002 from removing the smearing and +0.001 from the dipolar fields between the atoms (without a sample's shape). Half the change in each element's spin–orbit energy is Co +0.023, Ni +0.028, Al +0.000. That splits what two elements cause together equally between them, and would add up to the first part if second order were exact.", "Orbital moments are means over a site's atoms, projected on orthogonalised (Löwdin) atomic orbitals, in second variation, and positive where parallel to the atom's spin.", "The dipolar part is summed over the spin density of the run without spin–orbit coupling. It leaves out each atom's field on itself, taking an atom to be all the points that lie nearest to it.", "In its projected form, r²SCAN sees the spin density only along the direction that is being tested, so a tilt of the spins away from that direction has no exchange field. Symmetry lets the spins cant when they lie along some of these directions. The projected form leaves out the energy of that canting, which can exceed the whole anisotropy, and reverse its sign.", "The finest k-mesh has 2,592 points. The directions' energies are summed on it by tetrahedra, which have no smearing but converge more slowly with the k-mesh. The density, the spin and orbital moments and the elements' shares have a Gaussian smearing of 0.1 eV. The PAW data and the cutoff, of 561 eV, are the defaults of the DFT code."]}, "run_times": {"this_property": ["r²SCAN single point (12 atoms, 324 k-points, spin-polarised): 22 s on 16 vCPUs (Intel Xeon).", "NumPy and SciPy, dipolar sum over the spin density: 3 s on 16 vCPUs (Intel Xeon).", "r²SCAN single point with force-theorem magnetic anisotropy, continued from the converged state (12 atoms, 324 k-points, 2,592-point k-mesh for the non-self-consistent bands, spin-polarised): 4.7 min on 16 vCPUs (Intel Xeon).", "Together these used 81 vCPU-minutes."]}}